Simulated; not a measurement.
{"material": "P6₄22 TaSi₂(0001) on I4₁md NbAs(001)", "family": "joints between two conductors", "design": {"substrate": "NbAs", "film": "TaSi2", "fit": 1}, "method": "One abrupt interface between two stoichiometric slabs in vacuum, at 0 K, with the film strained to the substrate. Indices are on the axes of each space group's standard setting. Each crystal was relaxed beforehand in r²SCAN+rVV10 in VASP. The learned potential PET-MAD ranked its faces and endings, and with D3 chose the arrangement, and but for magnetic metals and some other magnets set the film's thinning and inner displacements and each slab's far face, which DFT holds as they are. On earlier builds of our DFT code (PAW, 480 eV, dipole correction), r²SCAN+rVV10 first relaxed up to 6 Å on each side of the interface, and the same atoms of each slab alone, for up to three pairs of endings. The reported pair is the one that then had the highest work of separation less the cost of its two cuts, which is the potential's less what the bare slabs gain in DFT. The (001) of NbAs is cut with its metal outermost. Wherever its bare slab's outer plane isn't yet wholly of As, the method starts that slab again with its outer bilayer slid and turned over, so that each Nb lies over an atom of As in the next bilayer, and each As over one of Nb. The film is then joined to the substrate again. PET-MAD, with D3, tries 48 placings of the two relaxed slabs as rigid bodies, and r²SCAN+rVV10 relaxes the best. That cell ends 1.02 J/m² above the first, so the first is reported. In the reported joined cell, NbAs's outer plane is still wholly of Nb. The other bare slab is the search's own, and may not be its lowest.", "check_against_measurements": {"summary": "The works were compared with published values for 30 pairs. The 6 pairs of solid elements, whose values rest on estimated surface energies, were 0.27 J/m² off (root mean square), but the 24 of a metal on a carbide, nitride or boride, mostly measured as liquid drops and then raised by 28% (the median by which the solid metals' calculated surface energies exceed their liquids' measured surface tensions), were 1.3 J/m² too high on average, and their differences hardly beat predicting none (1.15 against 1.26 J/m²). The work functions of 41 faces, nearly all of elements, were 0.31 eV off, and 0.11 eV too low on average. Works between other compounds, and the distance, are unchecked. About a fifth of the library was added after this comparison: most of its magnets, ordered alloys and semimetals, every crystal of over 24 atoms, and those with Pr, Nd or a noble gas.", "properties": {"work of separation": {"bar": "missed, with an error in a change of 1.18 J/m², against a bar of 0.45 and 1.44 for predicting no change", "least_change_taken_as_resolved": "1.45 J/m²"}, "contact potential": {"bar": "missed, with an error in a change of 0.41 eV, against a bar of 0.30 and 0.82 for predicting no change", "least_change_taken_as_resolved": "0.45 eV"}}}, "warnings": ["Nothing tests how far the two crystals would react in time, or whether this interface could be grown. Other faces, endings or oxygen contents can give very different values."], "caution": "Some of these results are doubtful; see the notes after them.", "substrate": {"formula": "NbAs", "space_group": "I4_1md", "lattice_lengths_A": [3.454, 3.454, 11.718], "face": "(001)", "cells_in_the_ending": 1, "outer_planes_before_relaxing": "Nb, As at 1.0 Å, Nb at 2.9 Å", "on_the_relaxed_bare_face": "each element's outermost atom lies at a depth of 0.0 Å for As and 1.0 Å for Nb", "bare_work_function_eV": 4.46}, "film": {"formula": "TaSi2", "space_group": "P6_422", "lattice_lengths_A": [4.767, 4.767, 6.553], "face": "(0001)", "cells_in_the_ending": 1, "outer_planes_before_relaxing": "TaSi₂, TaSi₂ at 2.2 Å", "on_the_relaxed_bare_face": "each element's outermost atom lies at a depth of 0.0 Å for Si and 0.2 Å for Ta", "note": "The lattice lengths are the unstrained crystal's, and the bare levels the strained film's.", "bare_work_function_eV": 4.32}, "fit": "3 cells of TaSi₂(0001) on 5 of NbAs(001), with [11-20] along [1-10], in 59.6 Å² and 94 atoms; the film is strained by +2.5% and −1.4% in the plane and +0.0% along its normal", "values": {"work_of_separation_J_per_m2": 2.8, "shortest_distance_across_A": 2.58, "contact_potential_eV": -0.13}, "standard_errors": {}, "definitions": {"work_of_separation_J_per_m2": "The energy to part the interface into two relaxed slabs, with the film still strained.", "shortest_distance_across_A": "The shortest distance between an atom of the substrate and one of the film.", "contact_potential_eV": "The film's work function less the substrate's, on the bare faces that join."}, "search": ["the learned potential PET-MAD, with D3's dispersion, relaxed 32 placings, and has a work of separation of 4.90 J/m² for this one, against its own bare slabs", "NbAs ends, before relaxing and in one cell of its face, in Nb, As at 1.0 Å, Nb at 2.9 Å", "TaSi₂ ends, before relaxing and in one cell of its face, in TaSi₂, TaSi₂ at 2.2 Å", "TaSi₂ is chiral, and the search may have laid it in either hand"], "other_endings": [], "bonding": "shortest distance across 2.58 Å (Si–Nb, the film's atom first); contacts within 1.17 times their covalent radii and 0.7 Å of both atoms' shortest: Si–Nb 16.8 per nm² at 2.58–2.80 Å, Ta–Nb 10.1 per nm² at 2.77–3.22 Å, Ta–As 3.4 per nm² at 3.32 Å", "structure": {"cell_A": [[3.454, 3.454, 0.0], [-10.361, 6.907, 0.0], [0.0, 0.0, 35.84]], "symbols": "As Nb As Nb As Nb As Nb As Nb As Nb As Nb As Nb As Nb As Nb As Nb As Nb As Nb As Nb As Nb As Nb As Nb As Nb As Nb As Nb Ta Si Si Ta Si Si Ta Si Si Ta Si Si Ta Si Si Ta Si Si Ta Si Si Ta Si Si Ta Si Si Ta Si Si Ta Si Si Ta Si Si Ta Si Si Ta Si Si Ta Si Si Ta Si Si Ta Si Si Ta Si Si", "substrate_atoms": 40, "positions_from_the_learned_potential_A": [[-5.18, 8.63, 6.53], [-6.91, 6.9, 7.46], [-6.91, 8.63, 9.46], [-5.18, 6.9, 10.43], [-6.91, 6.91, 12.39], [-5.18, 8.64, 13.37], [-8.59, 6.92, 15.33], [-6.88, 5.07, 16.26], [-1.73, 5.17, 6.53], [-3.45, 3.45, 7.46], [-3.45, 5.17, 9.46], [-1.73, 3.45, 10.43], [-3.44, 3.47, 12.37], [-1.7, 5.2, 13.31], [-5.04, 3.51, 15.26], [0.0, 5.18, 16.25], [-5.18, 5.17, 6.53], [-3.45, 6.9, 7.46], [-6.91, 5.17, 9.46], [-1.73, 6.9, 10.43], [-3.45, 6.92, 12.39], [-5.17, 5.19, 13.33], [-5.23, 6.9, 15.33], [-3.32, 5.26, 16.14], [-8.64, 8.63, 6.53], [-6.91, 10.35, 7.46], [0.0, 1.72, 9.46], [-8.63, 6.9, 10.43], [-6.91, 10.34, 12.39], [1.71, 1.71, 13.33], [1.58, 3.4, 15.26], [-6.93, 8.75, 16.26], [-1.73, 1.72, 6.53], [0.0, 3.45, 7.46], [0.0, 5.17, 9.46], [1.73, 3.45, 10.43], [-0.01, 3.43, 12.37], [-1.75, 1.71, 13.31], [-1.73, 3.45, 15.24], [-0.13, 1.65, 16.14], [-1.15, 1.16, 29.19], [1.47, 1.93, 29.31], [-0.32, 3.85, 29.31], [-1.73, 3.46, 27.11], [0.24, 1.5, 27.11], [0.92, 4.27, 27.11], [0.58, 2.88, 24.96], [-0.13, 0.23, 24.94], [-2.16, 2.09, 24.95], [-1.15, 1.17, 22.73], [1.5, 1.88, 22.77], [-0.34, 3.9, 22.74], [-1.72, 3.46, 20.55], [0.28, 1.53, 20.58], [0.95, 4.3, 20.54], [0.68, 2.91, 18.44], [-0.06, 0.17, 18.37], [-1.94, 2.09, 18.3], [-6.9, 6.92, 29.19], [-4.29, 7.69, 29.31], [-6.08, 9.6, 29.31], [-7.48, 9.22, 27.11], [-5.52, 7.26, 27.11], [-8.29, 6.57, 27.11], [-5.18, 8.64, 24.96], [-5.89, 5.98, 24.94], [-7.92, 7.84, 24.95], [-6.9, 6.91, 22.79], [-4.25, 7.61, 22.8], [-6.1, 9.66, 22.8], [-7.44, 9.25, 20.65], [-5.54, 7.23, 20.68], [-8.26, 6.6, 20.68], [-5.18, 8.64, 18.61], [-5.95, 6.02, 18.49], [-7.86, 7.81, 18.5], [-2.3, 5.77, 29.19], [-3.14, 3.08, 29.31], [-4.93, 5.0, 29.31], [-6.33, 4.61, 27.11], [-0.92, 6.11, 27.11], [-3.69, 5.42, 27.11], [-4.03, 4.03, 24.96], [-1.28, 4.83, 24.94], [-3.31, 6.69, 24.95], [-2.3, 5.75, 22.73], [-3.1, 3.01, 22.74], [-4.95, 5.04, 22.77], [-6.36, 4.57, 20.64], [-0.93, 6.07, 20.54], [-3.71, 5.39, 20.58], [-4.13, 4.01, 18.44], [-1.52, 4.84, 18.3], [-3.39, 6.75, 18.36]], "relaxed_positions_A": [[-5.18, 8.63, 6.53], [-6.91, 6.9, 7.46], [-6.91, 8.63, 9.46], [-5.18, 6.9, 10.43], [-6.91, 6.9, 12.39], [-5.18, 8.63, 13.39], [-8.59, 6.91, 15.37], [-6.9, 5.07, 16.29], [-1.73, 5.17, 6.53], [-3.45, 3.45, 7.46], [-3.45, 5.17, 9.46], [-1.73, 3.45, 10.43], [-3.44, 3.47, 12.37], [-1.7, 5.2, 13.32], [-5.02, 3.53, 15.3], [0.0, 5.18, 16.28], [-5.18, 5.17, 6.53], [-3.45, 6.9, 7.46], [-6.91, 5.17, 9.46], [-1.73, 6.9, 10.43], [-3.45, 6.93, 12.4], [-5.16, 5.2, 13.35], [-5.22, 6.89, 15.37], [-3.27, 5.26, 16.19], [-8.64, 8.63, 6.53], [-6.91, 10.35, 7.46], [0.0, 1.72, 9.46], [-8.63, 6.9, 10.43], [-6.91, 10.33, 12.4], [1.71, 1.7, 13.35], [1.57, 3.37, 15.3], [-6.91, 8.73, 16.29], [-1.73, 1.72, 6.53], [0.0, 3.45, 7.46], [0.0, 5.17, 9.46], [1.73, 3.45, 10.43], [-0.01, 3.42, 12.37], [-1.75, 1.69, 13.32], [-1.72, 3.45, 15.24], [-0.18, 1.64, 16.19], [-1.15, 1.16, 29.29], [1.47, 1.93, 29.4], [-0.32, 3.84, 29.4], [-1.73, 3.46, 27.2], [0.24, 1.5, 27.21], [0.92, 4.27, 27.21], [0.58, 2.88, 25.06], [-0.13, 0.22, 25.04], [-2.16, 2.08, 25.04], [-1.15, 1.17, 22.81], [1.51, 1.87, 22.86], [-0.35, 3.9, 22.82], [-1.72, 3.45, 20.61], [0.29, 1.53, 20.64], [0.93, 4.28, 20.6], [0.71, 2.92, 18.47], [-0.04, 0.18, 18.42], [-1.92, 2.1, 18.33], [-6.9, 6.91, 29.29], [-4.29, 7.68, 29.4], [-6.08, 9.6, 29.4], [-7.48, 9.21, 27.2], [-5.52, 7.25, 27.21], [-8.29, 6.57, 27.21], [-5.18, 8.63, 25.06], [-5.89, 5.98, 25.04], [-7.92, 7.84, 25.04], [-6.9, 6.91, 22.88], [-4.25, 7.61, 22.88], [-6.1, 9.66, 22.88], [-7.44, 9.24, 20.71], [-5.53, 7.21, 20.74], [-8.28, 6.6, 20.74], [-5.18, 8.63, 18.69], [-5.98, 6.0, 18.54], [-7.83, 7.82, 18.55], [-2.3, 5.76, 29.29], [-3.14, 3.08, 29.4], [-4.93, 4.99, 29.4], [-6.33, 4.61, 27.2], [-0.92, 6.1, 27.21], [-3.69, 5.42, 27.21], [-4.03, 4.03, 25.06], [-1.28, 4.83, 25.04], [-3.31, 6.68, 25.04], [-2.3, 5.74, 22.81], [-3.1, 3.01, 22.82], [-4.95, 5.03, 22.86], [-6.37, 4.57, 20.71], [-0.93, 6.08, 20.6], [-3.74, 5.38, 20.64], [-4.16, 3.98, 18.47], [-1.53, 4.81, 18.33], [-3.41, 6.72, 18.42]], "largest_force_eV_per_A": 0.018}, "notes_on_the_results": {"warnings": ["Alone, the slab of NbAs has rearranged, moving an atom of Nb by 2.1 Å. Its bare levels are that slab's, and the work is measured against it.", "The new slab is one more start, and not a search of the face's reconstructions, and the second joined cell is one more placing. A lower joined cell would have a higher work, and could have another line-up and dipole. The comparison with measurements had each search's own bare slabs and joined cell, so it doesn't test a work that is found this way."]}, "run_times": ["structure search with the learned potential PET-MAD and D3 (94 atoms): 104 s on 16 vCPUs (AMD EPYC).", "r²SCAN+rVV10 relaxation of a slab in our DFT code, 3 runs (40 to 94 atoms): 89 to 251 s each on 16 vCPUs (Intel Xeon).", "r²SCAN+rVV10 single point of a slab in our DFT code, 3 runs (40 to 94 atoms): 66 to 326 s each on 16 vCPUs (Intel Xeon).", "r²SCAN+rVV10 single point of a slab in our DFT code, 2 runs (94 atoms): 157 to 534 s each on 16 vCPUs (AMD EPYC, Intel Xeon).", "r²SCAN+rVV10 single point of a slab in our DFT code, 3 runs (40 to 54 atoms): 54 to 230 s each on 8 vCPUs (AMD EPYC, Intel Xeon).", "r²SCAN+rVV10 relaxation of a slab in our DFT code (40 atoms): 175 s on 8 vCPUs (Intel Xeon).", "search of a film's placings with the learned potential PET-MAD and D3 (94 atoms): 34 s on 16 vCPUs (Intel Xeon).", "r²SCAN+rVV10 relaxation of a slab in our DFT code (94 atoms): 356 s on 16 vCPUs (AMD EPYC)."]}